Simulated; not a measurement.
{"title": "Selective deposition: Hf(NMe₂)₄ [tetrakis(dimethylamido)hafnium] on a layer of the inhibitor aniline on bare RuO₂(110)", "layer": {"each_molecule_binds_by": "aniline → C₆H₆N* + H*", "molecules_in_the_full_cell": 2, "molecules_per_nm2": 1.7, "note": "The layer is taken as given here, whether or not it would form and last at a process's temperature."}, "notation": "A star marks what is bound to the surface, and an inhibitor's group is written as its formula in square brackets.", "series": [{"series": "Selective deposition: Hf(NMe₂)₄ [tetrakis(dimethylamido)hafnium] on a layer of aniline on each surface", "what_changes": "the surface"}, {"series": "Selective deposition: each precursor on a layer of aniline on bare RuO₂(110)", "what_changes": "the precursor"}, {"series": "Selective deposition: Hf(NMe₂)₄ [tetrakis(dimethylamido)hafnium] on a layer of each inhibitor on bare RuO₂(110)", "what_changes": "the inhibitor"}], "method": {"slab": "The slab was cut from the bulk crystal, with 3 trilayers. The lowest is held at the bulk's places. Learned potentials proposed the layer's packing. For this record DFT relaxed all but the 36 held atoms of the slab's 136 (Ru₃₆C₁₂H₁₄N₂O₇₂), in a periodic cell of 11.25 by 11.25 Å at 112° (1.18 nm²) that is 30 Å high. Those atoms and that height are the full layer's.", "dft": "Plane-wave PAW DFT, with a cutoff of 540 eV (around which the plane waves fade out), a 2×2 mesh of k-points shifted from Γ by 0.5 and 0.5 of a step, Gaussian smearing of 0.2 eV and a dipole correction. Each gas is one molecule in a box, at the same cutoff. Structures were converged on r²SCAN+rVV10's own forces, to 0.05 eV/Å, or at worst 0.1, unless a doubt says otherwise, by our optimiser, in which a learned potential only chooses the next point. Each energy is then a single point with a search for lower electronic states, magnetic ones included. That search keeps the slab's magnetic order. The values in optB88-vdW and rev-vdW-DF2 are such single points on r²SCAN+rVV10's structures, and not those methods' own minima or saddles.", "search": "The structures were proposed by the potential PET-MAD (PET-MAD-S 1.6, learned from r²SCAN without spin), with D3(BJ) added. For binding, the whole precursor was dropped on the layer from up to 32 starts, and the lowest were briefly annealed with the layer. A reaction's own start counts as bound too, unless the potential's way in to it has a hump that would hinder it. A lower start behind such a hump is noted, or listed as a reaction if it binds by over 1.8 eV. Each search's energies count from the lowest, in DFT, of a few forms of the layer alone, among them any lower one that it had itself made. These reactions were searched, unless a note says otherwise: the sort that is fastest on the clean face and up to two others, at the roomiest places that the layer leaves, and the likeliest of a few sorts of attack on the inhibitor. For each, the precursor was lowered into the layer from up to 32 starts, held with its bonds half made, and annealed. The lowest structures were climbed to saddles, or scanned along those bonds. Where the top was low, the precursor was also drawn back out by stages, to look for a higher point on its way in. DFT then converged the best path's top and its products, but didn't follow the path between them. A saddle has a negative curvature in DFT along the reacting bonds, and may have soft unstable motions besides. Where none was reached, the top is a structure that springs held, without the springs' energy, which can lie above or below the true saddle. Where the way in has a top too, the values are for the one whose free energy at 500 K is estimated to be higher, and each rate takes whichever is higher by its own method and temperature. A second learned potential also annealed some of the best structures, and its structure is used where DFT found that clearly lower. A lower pose or path, or another reaction altogether, may exist.", "states": "All of these are r²SCAN+rVV10's, unless a key names another method. An atom's number is its place in the cell, and a bonded neighbour is any atom within about 1.3 times the sum of the covalent radii, which at a saddle can be a mere contact. Energies count from the surface before the step, with any arriving gas far away. Atoms' moments are Hirshfeld's. The dipole is the whole cell's, and is positive where its positive end is on top. The room above a site is the mean distance to the inhibitors' nearest heavy atom from points 1.5, 3 and 4.5 Å above it, each counted up to 6 Å. Positions are those of the precursor and the atoms that hold it, with the vacuum along +z.", "rates": "Rates are by transition-state theory, from each named method's energies on r²SCAN+rVV10's structures, with a value for each temperature. The spread is the range of the methods' logarithms. rev-vdW-DF2 and optB88-vdW are close kin, so their agreement shows little. Gases are ideal, with their translation, rigid rotation, symmetry number and spin. Estimated vibrations come from a rule of ours, which turns a gas's rigid motions into soft vibrations and is fitted to calculated ones, so their prefactors are only typical ones. On 919 calculated states, most of them outside that fit, it misses the free energy's thermal part by 12% on average (about 13-fold in a rate at 280 °C), and by far more with bulky ligands, so it's shifted to match a like calculated state where there is one. For a bulky precursor that is bonded or reacting on an insulator's layer, that shift instead comes from fits of ours to how tightly its structure is held, made on about 4,000 calculated states. With each face left out in turn, they miss those states' thermal part by 5% on average (about threefold in a rate at 250 °C). They're less sure in the most crowded states, and at a top that is no saddle. On a conductor's layer the same fits are used, and are less sure, since they were made on insulators. They're corrected there by half of their mean miss on the clean face, for that precursor or else for others. Every site is taken to cover 0.2 nm², to match the calculated one, to ignore its neighbours and to trap each molecule that strikes it while it's empty. Desorption follows from that by detailed balance. “At once” marks a constant over kT/h, about 10¹³ s⁻¹, where this theory fails and no spread is given. A reaction's rate is how fast an unreacted site is converted for good, if that were its only reaction. A product can fall back until its by-product leaves, or until a further step uses it up, which is assumed to take a second. Only the time that a site spends unreacted is counted, so a rate can exceed that step's. A reaction with no barrier, whose product lies below the bound molecule, is taken straight from the gas, with no wait as that molecule, so its rate is an upper limit. The rate includes the wait for a molecule, so it can't exceed the collisions, and methods that all reach that limit may still differ on the barrier. Tunnelling, other conformers and a weakly bound molecule's free gliding are left out, so the spread isn't the whole error. These are single steps on an ideal face, and not rates of growth."}, "known_errors": ["This method's transition states missed our check against measurements: r²SCAN+rVV10 put 18 of 19, mostly of small molecules on silicon and metals, lower against the gas than experiments do, and was off by 0.38 eV on average (76% of their mean size, or 3.7 decades in a rate at 250 °C), and rev-vdW-DF2 by 0.30 eV (59%). A second check judged r²SCAN+rVV10's mean errors by pass marks that we fixed beforehand. Its measurements are mostly of small molecules, and its desorptions mostly of weakly bound ones, near 200 K. The 55 free-energy barriers to desorption from metals were 22% off, mostly too high, which passes, but is no better than guessing one value for all (rev-vdW-DF2 was 30% off, mostly too low, and misses). Without Au and Ag r²SCAN+rVV10's error is 32%, which would miss. The 31 on bare oxides and graphite were 18% off, which passes (rev-vdW-DF2 was 29% off, and misses). The 20 prefactors of desorption were 1.5 decades off, mostly too high, which only just passes, but is no better than guessing one value for all. The 16 free-energy barriers to a first reaction on metals were 26% off, mostly too low, which misses (rev-vdW-DF2 was 26% off, mostly too low, and misses). The 14 free-energy barriers to a layer's decomposition on metals were 51% off, mostly too high, which misses, and is no better than guessing one value for all (rev-vdW-DF2 was 50% off, and misses). The worst was four times too high, in a perfect layer that left its fragments no free site, and 3 more layers gave no value. The 10 chances that a precursor reacts at a collision were 4.2 decades off, too high in 8, which misses, and is no better than guessing one value for all (rev-vdW-DF2 was 4.0 decades off, too high in 8, and misses). About half of those references are our estimates from the dose that saturates a face, whereas the calculation is for its best site. The 12 chances that H₂ or CH₄ reacts at a collision with a metal were 1.6 decades off, too high in 12, which passes (rev-vdW-DF2 was 1.0 decades off, too high in 10, and passes). The 43 full layers' densities were 27% off, which misses. On metals the outcome was right for 42 of 43 molecules that react on heating, and 18 of 27 that leave whole, which misses. Another 5 of its slowest cases hadn't ended. No rate was checked for a precursor of Mo, Ru or Hf, on a native oxide, or for any precursor on a layer.", "The layer is one packing in a small periodic cell, on an ideal slab, and a missing molecule repeats in every cell. A real layer has a range of gaps, and boundaries and dirt, and can spread aside to make room. A co-reactant can also change it, as by hydrolysing a silane's remaining ligands. So these numbers don't say whether a real film grows. No barrier in a layer has been checked against a measurement.", "Forty cases on layers were searched again, from another seed and with twice the effort. In r²SCAN+rVV10, 76 bound states moved by 0.06 eV on average (5% of the binding), and three were lower by 0.2 to 0.9 eV. 126 reactions' tops moved by 0.15 eV (13% of their mean distance from the gas's level): 12 were lower by 0.2 to 1.3 eV, and 14 higher by 0.2 to 1.0. So the fastest rate at 250 °C moved over a hundredfold on 17 of 75 faces. Both searches share their potentials and their rules for sites, and can miss the same path.", "Outside the rates, energies are electronic ones, extrapolated to no smearing, with no zero-point, thermal or entropy terms and no spin–orbit coupling. They hold for this slab and coverage, and the slab's size wasn't varied for this case.", "These are calculated steps on ideal slabs, and no forecast of whether or where a film grows, even where the methods agree. A rule that we built on such steps called 22 of 50 published cases of selective deposition rightly (44%), where always saying “no selectivity” gets 25."], "on_the_full_layer": {"the_layer_alone": {"room_above_the_roomiest_site_Å": 4.5, "moments_muB": {"cell": 8.61}, "work_function_eV": 4.57, "cell's_moment_by_method_muB": {"r²SCAN+rVV10": 8.6, "rev-vdW-DF2": 4.4, "optB88-vdW": 4.7}, "dipole_e_Å": 0.8}, "binding": {"value": {"quantity": "adsorption energy of the whole precursor, which is negative where it binds", "eV": {"r²SCAN+rVV10": -1.35, "optB88-vdW": -1.56, "rev-vdW-DF2": -1.17}, "agreement": "The slab's 3 methods with dispersion agree on the sign, and span 0.39 eV, or 29% of r²SCAN+rVV10's value."}, "held_by": "no bond or hydrogen bond, going by distances", "shortest_distances_Å": {"its H to the face's Ru": 2.01}, "height_of_its_Hf_above_the_undisturbed_layer's_highest_heavy_atom_Å": 1.5, "bader_charge_of_the_bound_molecule_e": 0.14, "notes": ["In optB88-vdW the atoms' moments differ much from r²SCAN+rVV10's in the bound precursor and the layer alone.", "In rev-vdW-DF2 the atoms' moments differ much from r²SCAN+rVV10's in the bound precursor and the layer alone."]}, "reactions": [{"sort": "scission of its Hf–NMe₂ bond", "equation": "Hf(NMe₂)₄ → Hf(NMe₂)₃* + NMe₂*"}, {"sort": "scission of one of its C–H bonds", "equation": "Hf(NMe₂)₄ → C₈H₂₃HfN₄* + H*, by C–H scission", "outcome": "Its products didn't keep their bonds as DFT relaxed them."}, {"sort": "an attack at the N that anchors the inhibitor, with a ligand going to the face's Ru", "equation": "[C₆H₆N]* + Hf(NMe₂)₄ → NMe₂* + [C₆H₆N]Hf(NMe₂)₃*", "outcome": "DFT converged a saddle, which in the learned potential leads from the whole precursor to the products. On the way in between the inhibitors, the potential found no hump that lay above both its own top of the reaction and a level 1.1 eV under the gas.", "values": [{"quantity": "energy of the saddle, from the layer and the gas apart", "eV": {"r²SCAN+rVV10": -0.96, "optB88-vdW": -1.03, "rev-vdW-DF2": -0.51}, "agreement": "The slab's 3 methods with dispersion agree on the sign, and span 0.52 eV, or 54% of r²SCAN+rVV10's value."}, {"quantity": "barrier, from the bound precursor to the saddle", "eV": {"r²SCAN+rVV10": 0.4, "optB88-vdW": 0.52, "rev-vdW-DF2": 0.66}, "agreement": "The slab's 3 methods with dispersion span 0.26 eV, or 65% of r²SCAN+rVV10's value."}, {"quantity": "reaction energy with all the products on the surface, from the layer and the gas apart", "eV": {"r²SCAN+rVV10": -1.63, "optB88-vdW": -1.7, "rev-vdW-DF2": -1.22}, "agreement": "The slab's 3 methods with dispersion agree on the sign, and span 0.48 eV, or 29% of r²SCAN+rVV10's value."}], "notes": ["In optB88-vdW the atoms' moments differ much from r²SCAN+rVV10's in the reaction's top, the products on the surface and the layer alone.", "In rev-vdW-DF2 the atoms' moments differ much from r²SCAN+rVV10's in the reaction's top, the products on the surface and the layer alone."], "states": [{"state": "the reaction's top", "energy_eV": -0.96, "lengths_Å": {"Hf137–N109": 2.39, "N139–Ru83": 2.84, "Hf137–N139": 2.33}, "height_of_its_Hf_above_the_undisturbed_layer's_highest_heavy_atom_Å": -0.8, "bonded_neighbours_Å": {"Ru83": "O71 1.89, O94 1.97, O97 1.97, O99 1.98, O95 1.99", "N109": "H116 1.02, C110 1.40, Ru82 2.17, Hf137 2.39", "Hf137": "N148 2.08, N157 2.09, N166 2.16, N139 2.33, N109 2.39, O105 2.32", "N139": "C140 1.45, C138 1.47, Hf137 2.33"}, "bader_charges_e": {"Ru83": 1.73, "N109": -1.23, "Hf137": 2.55, "N139": -1.1}, "moments_muB": {"cell": 7.67, "Ru83": -0.88, "N109": -0.01, "Hf137": 0.03, "N139": -0.24}, "work_function_eV": 3.86, "dipole_e_Å": 1.27}, {"state": "the products on the surface", "energy_eV": -1.63, "lengths_Å": {"Hf137–N109": 2.38, "N139–Ru83": 1.98, "Hf137–N139": 4.02}, "height_of_its_Hf_above_the_undisturbed_layer's_highest_heavy_atom_Å": -0.6, "bonded_neighbours_Å": {"Ru83": "O97 1.97, O94 1.98, O95 2.00, O71 2.01, O99 2.01, N139 1.98", "N109": "H116 1.02, C110 1.41, Ru82 2.23, Hf137 2.38", "Hf137": "N148 2.01, N157 2.06, N166 2.06, N109 2.38, O105 2.31", "N139": "C138 1.44, C140 1.44, Ru83 1.98"}, "bader_charges_e": {"Ru83": 1.8, "N109": -1.23, "Hf137": 2.46, "N139": -1.01}, "moments_muB": {"cell": 8.15, "Ru83": -0.8, "N109": -0.01, "Hf137": 0.0, "N139": -0.33}, "work_function_eV": 4.03, "dipole_e_Å": 1.15}]}], "rates": {"celsius": [150, 250, 350], "gas_pressure_Pa": 10, "log10_collisions_with_a_site_per_second": [4.1, 4.1, 4.0], "the_whole_molecule": {"vibrations": "estimated", "entropy_of_adsorption_J_per_mol_K_at_250_C_and_1_bar": -233, "desorption": {"log10_prefactor_per_second_at_250_C": 20.0, "arrhenius_activation_energy_eV_at_250_C": {"r²SCAN+rVV10": 1.26, "rev-vdW-DF2": 1.08, "optB88-vdW": 1.46}, "log10_rate_constant_per_second": {"r²SCAN+rVV10": [5.0, 7.9, 9.8], "rev-vdW-DF2": [7.2, 9.7, 11.3], "optB88-vdW": [2.6, 5.9, 8.2], "spread": [4.6, 3.8, 3.1]}}, "log10_share_of_sites_taken_if_it_did_not_react": {"r²SCAN+rVV10": [-0.9, -3.8, -5.8], "rev-vdW-DF2": [-3.1, -5.6, -7.3], "optB88-vdW": [0.0, -1.8, -4.1], "spread": [3.1, 3.8, 3.2]}}, "reactions": [{"equation": "Hf(NMe₂)₄ → Hf(NMe₂)₃* + NMe₂*"}, {"equation": "[C₆H₆N]* + Hf(NMe₂)₄ → NMe₂* + [C₆H₆N]Hf(NMe₂)₃*, where the inhibitor's group is in square brackets", "note": "By r²SCAN+rVV10 at 150 °C its product mostly falls back, so its rate rests on the assumed further step, and would be higher if that is quicker.", "vibrations": "estimated", "over_its_transition_state_from_the_bound_molecule": {"log10_prefactor_per_second_at_250_C": 8.0, "arrhenius_activation_energy_eV_at_250_C": {"r²SCAN+rVV10": 0.44, "rev-vdW-DF2": 0.7, "optB88-vdW": 0.56}, "log10_rate_constant_per_second": {"r²SCAN+rVV10": [2.8, 3.8, 4.4], "rev-vdW-DF2": [-0.4, 1.2, 2.3], "optB88-vdW": [1.3, 2.5, 3.4], "spread": [3.2, 2.6, 2.1]}}, "log10_reverse_rate_constant_per_second": {"r²SCAN+rVV10": [3.4, 5.1, 6.2], "rev-vdW-DF2": [3.0, 4.7, 5.9], "optB88-vdW": [3.5, 5.1, 6.2], "spread": [0.5, 0.4, 0.3]}, "log10_rate_of_first_reaching_its_product_per_site_per_second": {"r²SCAN+rVV10": [1.9, 0.0, -1.3], "rev-vdW-DF2": [-3.4, -4.3, -4.9], "optB88-vdW": [1.3, 0.7, -0.7], "spread": [5.3, 5.0, 4.2]}, "log10_rate_per_site_per_second_if_it_were_the_only_reaction": {"r²SCAN+rVV10": [-1.6, -5.1, -7.5], "rev-vdW-DF2": [-6.4, -9.1, -10.8], "optB88-vdW": [-2.2, -4.4, -6.9], "spread": [4.8, 4.7, 3.9]}}]}}, "on_the_layer_with_one_molecule_missing": {"the_layer_alone": {"room_above_the_roomiest_site_Å": 5.2, "moments_muB": {"cell": 9.49}, "work_function_eV": 4.92, "cell's_moment_by_method_muB": {"r²SCAN+rVV10": 9.5, "rev-vdW-DF2": 5.2, "optB88-vdW": 5.7}, "dipole_e_Å": 0.57}, "binding": {"value": {"quantity": "adsorption energy of the whole precursor, which is negative where it binds", "eV": {"r²SCAN+rVV10": -3.47, "optB88-vdW": -3.41, "rev-vdW-DF2": -2.99}, "agreement": "The slab's 3 methods with dispersion agree on the sign, and span 0.48 eV, or 14% of r²SCAN+rVV10's value."}, "held_by": "bonding of its Hf to the face's O and bonding of its N to the face's Ru", "shortest_distances_Å": {"its N to the face's Ru": 2.15, "its Hf to the face's O": 2.02}, "height_of_its_Hf_above_the_undisturbed_layer's_highest_heavy_atom_Å": -1.1, "bader_charge_of_the_bound_molecule_e": 0.73, "notes": ["In optB88-vdW the atoms' moments differ much from r²SCAN+rVV10's in the bound precursor and the layer alone.", "In rev-vdW-DF2 the atoms' moments differ much from r²SCAN+rVV10's in the bound precursor and the layer alone."]}, "reactions": [{"sort": "scission of its Hf–NMe₂ bond", "equation": "Hf(NMe₂)₄ → Hf(NMe₂)₃* + NMe₂*", "outcome": "The learned potential found no barrier to the change of bonds, and DFT didn't test that.", "values": [{"quantity": "reaction energy with all the products on the surface, from the layer and the gas apart", "eV": {"r²SCAN+rVV10": -3.48, "optB88-vdW": -3.61, "rev-vdW-DF2": -3.17}, "agreement": "The slab's 3 methods with dispersion agree on the sign, and span 0.44 eV, or 13% of r²SCAN+rVV10's value."}], "notes": ["In optB88-vdW the atoms' moments differ much from r²SCAN+rVV10's in the products on the surface and the layer alone.", "In rev-vdW-DF2 the atoms' moments differ much from r²SCAN+rVV10's in the products on the surface and the layer alone."], "states": [{"state": "the products on the surface", "energy_eV": -3.48, "lengths_Å": {"Hf123–N134": 3.53, "Hf123–O94": 3.12, "N134–Ru82": 1.94}, "height_of_its_Hf_above_the_undisturbed_layer's_highest_heavy_atom_Å": -1.2, "bonded_neighbours_Å": {"Ru82": "N134 1.94, O102 1.99, O92 1.99, O94 1.99, O99 2.00, O70 2.02", "O94": "Ru88 1.96, Ru83 1.99, Ru82 1.99", "Hf123": "N125 2.05, N143 2.09, N152 2.11, O107 2.16, O106 2.16", "N134": "C133 1.45, C135 1.45, Ru82 1.94"}, "bader_charges_e": {"Ru82": 1.77, "O94": -1.0, "Hf123": 2.51, "N134": -0.98}, "moments_muB": {"cell": 9.53, "Ru82": -0.2, "O94": 0.01, "Hf123": -0.01, "N134": 0.02}, "work_function_eV": 4.44, "dipole_e_Å": 0.89}], "positions_Å": {"the products on the surface": "O70 1.78 2.61 11.65; Ru82 1.75 2.64 13.67; Ru83 4.33 0.86 13.44; Ru88 4.87 4.35 13.55; O92 1.15 4.54 13.55; O94 3.74 2.75 13.62; O99 2.37 0.74 13.63; O102 -0.22 2.50 13.50; O106 3.62 5.15 14.88; O107 6.10 3.45 14.87; Hf123 4.63 3.94 16.37; C124 7.54 4.48 17.28; N125 6.13 4.75 17.50; C126 5.98 5.43 18.77; H127 8.13 5.41 17.25; H128 7.96 3.89 18.12; H129 7.71 3.93 16.36; H130 6.62 6.32 18.83; H131 6.27 4.77 19.61; H132 4.95 5.75 18.93; C133 1.42 1.58 16.49; N134 1.42 2.70 15.57; C135 0.54 3.74 16.09; H136 0.39 1.36 16.78; H137 1.83 0.69 16.03; H138 1.99 1.85 17.39; H139 0.86 4.74 15.81; H140 0.47 3.67 17.18; H141 -0.49 3.55 15.72; C142 5.39 1.62 18.27; N143 4.71 1.97 17.04; C144 4.36 0.77 16.34; H145 4.76 1.00 18.93; H146 5.68 2.51 18.83; H147 6.31 1.03 18.08; H148 3.74 1.01 15.46; H149 5.22 0.17 16.04; H150 3.71 0.09 16.91; C151 2.81 3.90 18.97; N152 3.15 4.56 17.74; C153 2.53 5.87 17.70; H154 3.24 2.91 19.02; H155 3.15 4.47 19.85; H156 1.71 3.81 19.09; H157 2.74 6.37 16.75; H158 1.44 5.82 17.82; H159 2.90 6.52 18.51"}}], "not_searched": ["No further reaction was searched, since in the learned potential the precursor reacts freely with the face itself."], "note_on_the_rates": "The bound precursor hardly leaves at these temperatures, so its metal is taken up however slowly it then reacts.", "rates": {"celsius": [150, 250, 350], "gas_pressure_Pa": 10, "log10_collisions_with_a_site_per_second": [4.1, 4.1, 4.0], "the_whole_molecule": {"vibrations": "estimated", "entropy_of_adsorption_J_per_mol_K_at_250_C_and_1_bar": -323, "desorption": {"log10_prefactor_per_second_at_250_C": 24.7, "arrhenius_activation_energy_eV_at_250_C": {"r²SCAN+rVV10": 3.35, "rev-vdW-DF2": 2.87, "optB88-vdW": 3.29}, "log10_rate_constant_per_second": {"r²SCAN+rVV10": [-15.2, -7.5, -2.4], "rev-vdW-DF2": [-9.5, -2.9, 1.5], "optB88-vdW": [-14.5, -6.9, -1.9], "spread": [5.7, 4.6, 3.9]}}, "log10_share_of_sites_taken_if_it_did_not_react": {"r²SCAN+rVV10": [0.0, 0.0, 0.0], "rev-vdW-DF2": [0.0, 0.0, 0.0], "optB88-vdW": [0.0, 0.0, 0.0], "spread": [0.0, 0.0, 0.0]}}, "reactions": [{"equation": "Hf(NMe₂)₄ → Hf(NMe₂)₃* + NMe₂*", "note": "No barrier was found on the path to its product, so its rate is an upper limit.", "vibrations": "estimated", "log10_chance_that_a_colliding_molecule_reacts_before_it_leaves": {"r²SCAN+rVV10": [0.0, 0.0, 0.0], "rev-vdW-DF2": [0.0, 0.0, 0.0], "optB88-vdW": [0.0, 0.0, 0.0], "spread": [0.0, 0.0, 0.0]}, "log10_rate_per_site_per_second": {"r²SCAN+rVV10": [4.1, 4.1, 4.0], "rev-vdW-DF2": [4.1, 4.1, 4.0], "optB88-vdW": [4.1, 4.1, 4.0], "spread": [0.0, 0.0, 0.0]}}]}}, "notes_on_the_results": {"doubts": ["This slab's lowest state is magnetic in r²SCAN+rVV10, and more weakly so in RPBE, which wasn't checked against a measurement."]}, "run_times": ["annealing of the layer with the learned potential PET-MAD and D3(BJ), 2 runs (122 to 136 atoms): 217 to 329 s each on 16 vCPUs (AMD EPYC).", "search for the precursor's poses on the layer with the learned potential PET-MAD and D3(BJ), 2 runs (159 to 173 atoms): 782 to 804 s each on 16 vCPUs (AMD EPYC).", "search for the precursor's reaction in the layer with the learned potential PET-MAD and D3(BJ), 4 runs (159 to 173 atoms): 3,115 to 3,692 s each on 16 vCPUs (AMD EPYC).", "r²SCAN+rVV10 relaxation of a molecule in the DFT code, with the learned potential PET-MAD choosing the steps (37 atoms): 101 s on 16 vCPUs (AMD EPYC).", "r²SCAN+rVV10 single point of a molecule in the DFT code, with a search for lower electronic states (37 atoms): 54 s on 16 vCPUs (AMD EPYC).", "r²SCAN+rVV10 relaxation, with the learned potential PET-MAD choosing the steps, 11 runs (122 to 173 atoms): 318 to 2,080 s each on 16 vCPUs (AMD EPYC, Intel Xeon).", "anneals by molecular dynamics, and relaxations with a learned potential, and not DFT, 4 runs (159 to 173 atoms): 136 to 186 s each on one shared H100.", "r²SCAN+rVV10 single point, with a search for lower electronic states, 9 runs (122 to 173 atoms): 596 to 1,488 s each on 16 vCPUs (AMD EPYC, Intel Xeon).", "r²SCAN+rVV10 held relaxation, with the learned potential PET-MAD choosing the steps (173 atoms): 1,830 s on 16 vCPUs (AMD EPYC).", "r²SCAN+rVV10 search for a saddle in the DFT code, with the learned potential PET-MAD choosing the steps, 2 runs (173 atoms): 2,084 to 2,165 s each on 16 vCPUs (AMD EPYC, Intel Xeon).", "rev-vdW-DF2 single point, with a search for lower electronic states, 9 runs (122 to 173 atoms): 387 to 1,028 s each on 16 vCPUs (AMD EPYC, Intel Xeon).", "optB88-vdW single point, with a search for lower electronic states, 9 runs (122 to 173 atoms): 394 to 764 s each on 16 vCPUs (AMD EPYC, Intel Xeon).", "rev-vdW-DF2 single point of a molecule in the DFT code, with a search for lower electronic states (37 atoms): 31 s on 16 vCPUs (AMD EPYC).", "optB88-vdW single point of a molecule in the DFT code, with a search for lower electronic states (37 atoms): 23 s on 16 vCPUs (AMD EPYC)."]}